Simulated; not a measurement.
{"formula": "ZnGeAsP", "space_group": "Cc", "property": "large polarons", "method": {"name": "r²SCAN, by Fröhlich's model and Feynman's solution of it, from the band masses, the Born charges and the vibrations at Γ", "program": "dft", "known_error": "In our tests on six simple semiconductors and halides, the electrons' coupling lay within 20% of the value that follows from measurements in five (listed by Devreese, arXiv:cond-mat/0004497) and was half of it in CuCl (whose measured phonon we took from memory), and holes, edges of d or f bands and compounds of Pb, Bi or Po weren't tested."}, "notes": ["Spin–orbit coupling is left out. Where an edge is made of the levels of As, other than s levels, it can change that carrier's mass severalfold, and the other values change with the mass.", "Masses are in electron masses, at the polar phonons' energy from each band edge, and α is the Fröhlich coupling. The model leaves out short-range forces, which can trap a carrier whatever its α.", "Here k is in the reciprocal vectors of the cell that is given.", "The remaining notes are on the crystal's structure and ground state.", "The gap in r²SCAN is typically 20 to 30% too narrow, by our tests."], "caution": "Some of these results are doubtful; see the notes after them.", "values": {"electron_frohlich_coupling": null, "electron_polaron_binding_meV": null, "electron_polaron_mass_m_e": null, "hole_frohlich_coupling": 0.101, "hole_polaron_binding_meV": 4.0, "hole_polaron_mass_m_e": 0.3, "mean_longitudinal_polar_phonon_meV": 39}, "structure": {"cell": {"a": 7.87, "b": 7.863, "c": 6.72, "beta": 125.5}, "sites": [["Zn", "4a", 0, 0.1345, 0], ["Ge", "4a", 0.0136, 0.3798, 0.5001], ["As", "4a", 0.1341, 0.1245, 0.7501], ["P", "4a", 0.1317, 0.3781, 0.2505]], "relaxed_in": "r²SCAN", "starting_structure": "a calculated one from the Open Quantum Materials Database"}, "ground_state": {"method": "r²SCAN", "program": "dft", "energy_above_hull_meV_per_atom": 3, "magnetic_order": "none"}, "notes_on_the_results": {"notes": ["ε∞ is 11.81 and ε₀ is 13.4, and 1/ε∞ − 1/ε₀, as a mean over directions, is 0.0103. The longitudinal polar modes that screen most lie between 29 and 47 meV.", "Electrons, at the zone-boundary point k = (0, 1, 0): the conductivity mass is 0.22, and α uses ⟨√m⟩² = 0.26. Summed over the polar modes, α is 0.10, and with a mean phonon of 39 meV the length √(ħ/2mω) is 19.4 Å. The polaron is bound by 3.8 meV, and its mass is 0.23. With the band's anisotropy, the coupling adds to the polaron's mass, to first order, as α = 0.12 would in a round band. By direction and band, the masses run from about 0.14 to 1.2 or more, so one mass stands for them only roughly. None of these numbers for the electrons counts as a value, since in r²SCAN another valley at a point near k = (0.98, 0, −0.5), or a flat stretch of the band, lies within 0.05 eV of their edge, and the model leaves that out.", "Holes, at Γ: the conductivity mass is 0.30, and α uses ⟨√m⟩² = 0.27. Summed over the polar modes, α is 0.10, and with a mean phonon of 39 meV the length √(ħ/2mω) is 18.9 Å. The polaron is bound by 4.0 meV, and its mass is 0.30. By direction and band, the masses run from about 0.082 to 0.41 or more, so one mass stands for them only roughly.", "Each band within 0.12 eV of an edge is calculated out to 0.4 Å⁻¹ from it, and interpolated smoothly between the calculated directions. The conductivity mass is from the carriers' mean squared speed in those bands, by Boltzmann's weights. Their kT is set to two fifths of the phonons' energy, so that a parabolic band's current would be carried at that energy.", "For the coupling and the range of masses, a band is taken as a parabola in each direction, which understates α and the polaron's mass where it flattens further out. Where it doesn't reach the phonons' energy, the parabola is fitted where it comes nearest to that, and is rough. In the coupling, a split-off band counts by its Boltzmann factor at 300 K, or is left out if it's over 0.04 eV away and flat in some direction. A polaron's mass is the conductivity mass times the factor that Feynman's whole solution gives for the ellipsoid that best fits its band.", "With so narrow a calculated gap, ε∞ and a light band's mass can be far off, and the polarons' values with them."]}, "run_times": {"this_property": ["r²SCAN DFPT Γ-point phonons, permittivity and Born charges with their ground state (8 atoms, 128 k-points, 432-point k-mesh for the density and further k-points of its own for the field's response): 1.7 min on 16 vCPUs (AMD EPYC).", "r²SCAN single point with band energies, 5 runs (8 atoms, 60 k-points): from 14 s (bands at 26 k-points) to 29 s (bands at 105 k-points) on 4 vCPUs (AMD EPYC), summing to 1.7 min.", "Together these used 34 vCPU-minutes."]}}